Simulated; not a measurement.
{"formula": "Rb2SnTe2S", "space_group": "P-1", "property": "orbital make-up of the electronic states", "method": {"name": "r²SCAN+rVV10, with Löwdin's projections of the states", "program": "our DFT code", "known_error": "In our tests on 61 crystals, our DFT code and VASP agreed within 0.05 eV on a centre and 1 point on a share nine times in ten, but another choice of orbitals often changes a share by 10 to 60% of itself, and typically moves a centre by 0.1 eV, or by 0.3 for an early metal's d and 0.7 for a metal's p."}, "notes": ["Our DFT code projects the states on free atoms' orbitals, made orthogonal by Löwdin's method, and our own script averages over energy, so counts and shares are approximate.", "A shell's centre is the mean energy of the middle 80% of its filled states, over all its element's atoms, and its marks are the means around their 10% and 90% points. Its count includes its share of the bonds, so a formally empty shell has one too.", "Energies are from the valence-band top, and states are counted down to −17 eV. A shell may have gaps between its marks, so its centre is a mean and needn't be a level. Weight in a distant band can pull a mark far out, and the centre too.", "The shares of the highest filled and the lowest empty state are means over any states that are degenerate with them. Those within 0.3 eV can differ, since a flatter band nearby can outweigh that state.", "The rest of the states lies in shells that aren't named, such as most elements' outer s, or in no orbital, as between the atoms. Most metals' empty p shells aren't projected on, so their neighbours' counts and shares take in part of that weight.", "These states are calculated without spin–orbit coupling, which would split Rb 4p, Sn 5p and Te 5p.", "The remaining notes are on the crystal's structure and ground state.", "The gap in r²SCAN+rVV10 is typically 20 to 30% too narrow, by our tests."], "structure": {"cell": {"a": 7.358, "b": 8.203, "c": 9.031, "alpha": 77.39, "beta": 71.83, "gamma": 68.34}, "sites": [["Rb", "2i", 0.094, 0.1778, 0.1522], ["Rb", "2i", 0.3327, 0.5718, 0.3286], ["Sn", "2i", 0.3711, 0.0506, 0.6851], ["Te", "2i", 0.1554, 0.3857, 0.737], ["Te", "2i", 0.3879, 0.7905, 0.9242], ["S", "2i", 0.2837, 0.9598, 0.4766]], "relaxed_in": "r²SCAN+rVV10", "starting_structure": "a calculated one from the Open Quantum Materials Database"}, "values": {"filled_shells": {"Rb 4p": {"electrons_per_atom": 6.0, "centre_eV": -10.65, "lower_mark_eV": -10.9, "upper_mark_eV": -10.3}, "Sn 5s": {"electrons_per_atom": 1.3, "centre_eV": -7.73, "lower_mark_eV": -12.7, "upper_mark_eV": -5.5}, "Sn 5p": {"electrons_per_atom": 2.1, "centre_eV": null, "lower_mark_eV": null, "upper_mark_eV": -1.9}, "Te 5s": {"electrons_per_atom": 1.8, "centre_eV": -9.73, "lower_mark_eV": -10.9, "upper_mark_eV": -6.6}, "Te 5p": {"electrons_per_atom": 4.8, "centre_eV": -0.9, "lower_mark_eV": -3.1, "upper_mark_eV": -0.2}, "S 3p": {"electrons_per_atom": 4.8, "centre_eV": -2.39, "lower_mark_eV": -5.1, "upper_mark_eV": -0.8}}, "shares_within_0.3_eV_of_the_valence_band_top_percent": {"Te 5p": 91, "S 3p": 5, "Sn 5p": 1, "the rest": 3}, "shares_within_0.3_eV_of_the_conduction_band_bottom_percent": {"Te 5p": 37, "Sn 5s": 31, "S 3p": 17, "Te 5s": 2, "Sn 5p": 2, "the rest": 11}, "shares_of_the_highest_filled_state_percent": {"Te 5p": 89, "S 3p": 8, "Sn 5p": 2, "the rest": 2}, "shares_of_the_lowest_empty_state_percent": {"Te 5p": 36, "Sn 5s": 21, "Te 5s": 10, "S 3p": 7, "the rest": 26}}, "ground_state": {"method": "r²SCAN+rVV10", "program": "our DFT code", "energy_above_hull_meV_per_atom": 17, "magnetic_order": "none"}, "notes_on_the_results": {"notes": ["Part of Sn 5p lies far down, among the s bands, which pull its lower mark down to −11.6 eV, and can pull its centre too, which comes out at −4.55 eV, so neither is given as a value.", "The highest energy at which Rb 4p holds most of the states is −10.49 eV, and the next band begins 0.20 eV above that."]}, "run_times": {"this_property": ["Our DFT code, r²SCAN+rVV10 single point with density of states (12 atoms, 48 k-points, 504-point k-mesh for the density of states): 1.9 min on 16 vCPUs (Intel Xeon)."]}}